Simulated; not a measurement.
{"formula": "SrThP2S8", "space_group": "P4_2/mbc", "property": "lattice thermal conductivity", "of": {"temperature_K": 600}, "method": {"name": "the phonons' Boltzmann equation with three-phonon, four-phonon and isotope scattering, and wave-like tunnelling between branches, on forces from r²SCAN+rVV10", "program": "The DFT code, phono3py 4.13 and FourPhonon 1.3, with our own scripts for the force constants", "known_error": "In our test of r²SCAN near 300 K on 7 crystals with such strongly damped phonons, it was typically a factor of 1.4 from the measured value, and mostly too low."}, "notes": ["The crystal is taken as perfectly ordered, and any mixing of its elements on one kind of site, as in a solid solution, would usually lower the conductivity, and greatly if their masses differ widely.", "The conductivity is a mean over directions, for the perfect lattice as it is at 0 K, whether or not that survives to this temperature.", "The force constants were fitted to the forces in 30 randomly displaced supercells, with Born charges found by perturbation theory with r²SCAN.", "The strongest bonds set the cubic forces' share, which says little of a loosely held atom.", "The carriers' medians are weighted by the heat that each mode carries, and that of the free path needn't be the product of the other two. These medians follow whichever modes still carry the heat, so more scattering can raise them.", "Branches are counted from the lowest at each wavevector.", "The phonons' mesh has 125 wavevectors, and a listed mode's share of the heat is that of all its equivalent wavevectors together. The modes nearest Γ also stand for the longer waves that the mesh misses, so their shares, and those of the lowest frequencies, depend on the mesh. The four-phonon rates are sampled at random, so the lifetime and share of a mode that is scattered mostly that way can be far off.", "Tunnelling between branches is in the conductivity, and is left out of the shares of the heat and of the medians.", "An element's sites are numbered in the order in which the structure lists them.", "Wavevectors q are in the reciprocal axes of the conventional cell.", "The vibrations are calculated without spin–orbit coupling, which can shift them with such heavy atoms.", "The remaining notes are on the crystal's structure and ground state.", "The gap in r²SCAN+rVV10 is typically 20 to 30% too narrow, by our tests."], "caution": "Some of these results are doubtful; see the notes after them.", "structure": {"cell": {"a": 11.064, "c": 9.702}, "sites": [["Sr", "4d", 0, 0.5, 0.25], ["Th", "4b", 0, 0, 0.25], ["P", "8h", 0.0353, 0.2414, 0], ["S", "8h", 0.136, 0.0833, 0], ["S", "8h", 0.1369, 0.3911, 0], ["S", "16i", 0.0712, 0.7638, 0.1725]], "relaxed_in": "r²SCAN+rVV10", "starting_structure": "a calculated one from the Materials Project"}, "values": {"conductivity_W_per_m_K": 0.94, "conductivity_by_axis_W_per_m_K": {"a": 0.8, "b": 0.8, "c": 1.2}, "isotopically_pure_conductivity_W_per_m_K": 0.94, "conductivity_in_100_nm_grains_W_per_m_K": 0.69, "conductivity_by_axis_within_one_100_nm_grain_W_per_m_K": {"a": 0.59, "b": 0.59, "c": 0.88}, "frequency_below_which_heat_is_carried_in_100_nm_grains_cm-1": {"50%": 32, "90%": 80}, "percent_of_heat_by_the_lowest_three_branches_in_100_nm_grains": 64, "lattice_thermal_diffusivity_mm2_per_s": 0.58, "isochoric_heat_capacity_MJ_per_m3_K": 1.61, "heat_carriers": {"median_free_path_nm": 34, "median_speed_km_per_s": 2.0, "median_lifetime_ps": 16, "percent_of_heat_capacity_that_carries_half_the_heat": 0.31}, "frequency_below_which_heat_is_carried_cm-1": {"50%": 29, "90%": 62}, "percent_of_heat_by_frequency_cm-1": {"0 to 20": 28, "20 to 40": 51, "40 to 60": 11, "60 to 80": 4, "80 to 100": 1, "100 to 120": 1, "over 120": 5}, "percent_of_heat_by_branch": {"1": 27, "2": 27, "3": 20, "4": 6, "5": 6, "6": 1, "7 to 144": 13}, "modes_that_carry_the_most_heat": [{"branch": 1, "at": "q = (1/5, 0, 0)", "equivalent_wavevectors": 4, "frequency_cm-1": 12, "speed_km_per_s": 1.9, "lifetime_ps": 92, "percent_of_heat": 8.6}, {"branch": 3, "at": "q = (0, 0, 1/5)", "equivalent_wavevectors": 2, "frequency_cm-1": 32, "speed_km_per_s": 4.6, "lifetime_ps": 27, "percent_of_heat": 8.6}, {"branch": 2, "at": "q = (1/5, 0, 0)", "equivalent_wavevectors": 4, "frequency_cm-1": 13, "speed_km_per_s": 2.2, "lifetime_ps": 47, "percent_of_heat": 5.8}, {"branch": 3, "at": "q = (1/5, 0, 0)", "equivalent_wavevectors": 4, "frequency_cm-1": 22, "speed_km_per_s": 3.5, "lifetime_ps": 17, "percent_of_heat": 5.4}, {"branch": 1, "at": "q = (1/5, 0, 1/5)", "equivalent_wavevectors": 8, "frequency_cm-1": 19, "speed_km_per_s": 2.0, "lifetime_ps": 25, "percent_of_heat": 4.7}, {"branch": 2, "at": "q = (1/5, 0, 1/5)", "equivalent_wavevectors": 8, "frequency_cm-1": 21, "speed_km_per_s": 2.2, "lifetime_ps": 17, "percent_of_heat": 4.0}, {"branch": 4, "at": "q = (1/5, 0, 1/5)", "equivalent_wavevectors": 8, "frequency_cm-1": 38, "speed_km_per_s": 3.9, "lifetime_ps": 5.2, "percent_of_heat": 3.7}, {"branch": 5, "at": "q = (1/5, 1/5, 1/5)", "equivalent_wavevectors": 8, "frequency_cm-1": 42, "speed_km_per_s": 3.1, "lifetime_ps": 7.9, "percent_of_heat": 3.2}], "heat_capacity_weighted_anharmonic_linewidth_percent_of_frequency": 4.7, "cubic_forces_at_classical_thermal_displacements_percent_of_harmonic": 23, "four_phonon_percent_of_heat_carrying_phonons_scattering": 15, "tunnelling_percent_of_conductivity": 19}, "ground_state": {"method": "r²SCAN+rVV10", "program": "dft", "energy_above_hull_meV_per_atom": 0, "magnetic_order": "none"}, "notes_on_the_results": {"notes": ["The conductivity would be 19% higher without four-phonon scattering, and unchanged in the relaxation-time approximation.", "Our own correction for the longest sound waves, which phono3py's mesh samples poorly, gives 19% of the conductivity.", "The grains' walls are taken to scatter every phonon. The conductivity in grains includes 0.18 W/(m K) of tunnelling, which was calculated again with the walls' scattering added to the modes' widths. The values by axis within one grain include tunnelling.", "Tunnelling isn't calculated again for the mean values without four-phonon scattering and with one isotope of each element, but is held at 0.18 W/(m K).", "By the fitted force constants, the lowest optical mode at Γ is 34 cm⁻¹, moving the atoms mostly perpendicular to c, with 45% of its kinetic energy on Th, 31% on S (12% on S3) and 19% on Sr; and the lowest mode of the waves that double the cell, at X, is 26 cm⁻¹, moving the atoms mostly perpendicular to c, with 42% of its kinetic energy on Th, 35% on S (16% on S3) and 16% on Sr. Under 40 cm⁻¹ the fit can be off by tens of cm⁻¹, and can hide a weak instability. A mode can be low because its atoms are heavy, so these shares needn't show which atom is held most loosely.", "At 600 K its phonons are strongly damped. Heat then also shifts their frequencies, which is left out, and can change the value by a third or more.", "A separate calculation of its harmonic spectrum, by frozen waves, found no imaginary mode at its own wavevectors."]}, "run_times": {"this_property": ["Drawing of randomly displaced supercells: 3 s on 4 vCPUs (Intel Xeon).", "r²SCAN+rVV10 single point, 34 runs: from 23 s (144 atoms, 2 k-points) to 2.2 min (240 atoms, 4 k-points) on 16 vCPUs, summing to 32 min.", "r²SCAN DFPT permittivity and Born charges with their ground state (48 atoms, 3×3×3 k-mesh, further k-points of its own for the field's response): 58 s on 16 vCPUs (AMD EPYC).", "phono3py and FourPhonon, phonon Boltzmann transport with three-phonon scattering and randomly sampled four-phonon processes, after a fit of force constants to given forces (48 atoms, 125 three-phonon q-points): 6.7 min on 16 vCPUs (Intel Xeon).", "Together these used 10 vCPU-hours."]}}